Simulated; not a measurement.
{"material": "amorphous Mg₀.₈P₀.₂O₁.₃ on InAs", "family": "amorphous insulators on silicon, germanium and other cubic channels", "design": {"channel": "InAs", "host": "Mg", "guest": "P", "share": 0.2, "nitrogen": 0}, "what": "one cell of amorphous Mg₀.₈P₀.₂O₁.₃", "formula": "Mg40O65P10", "method": "Quenched from the melt with the learned potential PET-MAD, which also gave the vibrations, and relaxed with its cell in r²SCAN (our DFT code). The gap with vibrations is from one snapshot, so its difference from the gap at rest is noisy. A gap is at Γ. It passes over one filled level for every 20 anions, and up to as many empty ones that are spread over fewer than ten atoms. The optical permittivity is from r²SCAN in VASP.", "check_against_measurements": {"summary": "This method failed its check, against internal photoemission from one group on 12 channels and photoemission from seven groups on silicon. Between channels, a change in the insulator's conduction edge over the channel's valence edge was 0.68 eV off (root mean square), where 0.5 was allowed and predicting no change gives 0.70. A change of insulator was 0.69 eV off for electrons, against 0.64, and 0.87 for holes, against 0.92. Without silica, both were about twice as far off as predicting no change. Against internal photoemission, the conduction edges of insulators other than silica lay 0.5 eV too low on silicon, on average, and 0.5 eV too high on germanium. Barriers for holes were 0.7 eV too high on average, and Al₂O₃'s and HfO₂'s on silicon 0.9 to 2.3 eV too high. Nine of the alloy channels weren't compared, SiGe among them. The channel's gap, which the barrier for electrons subtracts, is unchecked, as are the density, the permittivity and the bonds.", "properties": {}}, "caveats": ["By our own rule, a cell is partly crystallised if its cations' strongest Bragg peak is over half a perfect crystal's. Glassy ones have 0.15 to 0.4 of it, and some lie between.", "The hybrid's gaps of these glasses can miss those of real films by about 2 eV either way. Silica's is 9.9 eV against a measured 8.9 (Afanas'ev and Stesmans, 2000)."], "quench_ps": 14.1, "partly_crystallised": false, "density_g_cm3": 2.703, "optical_permittivity_zz": 2.541, "gap_ev": {"r2scan": 4.02, "hse06": 5.065, "dielectric_dependent_pbe0": 7.186, "dielectric_dependent_pbe0_with_vibrations": 6.84}, "cations": {"Mg": {"anions_around": 4.55, "median_bond_angstrom": 2.023}, "P": {"anions_around": 4.0, "median_bond_angstrom": 1.538}}, "largest_force_left_ev_angstrom": 0.035, "structure_from_learned_potential": {"lattice_angstrom": [[11.262, 0.0, 0.0], [0.0, 11.262, 0.0], [0.0, 0.0, 11.262]], "sites_fractional": [["O", 0.9273, 0.9182, 0.5021], ["Mg", 0.5859, 0.5843, 0.0743], ["Mg", 0.4015, 0.1297, 0.8429], ["O", 0.5253, 0.9086, 0.3334], ["P", 0.2884, 0.8935, 0.0522], ["O", 0.5146, 0.001, 0.7742], ["P", 0.5945, 0.0282, 0.3252], ["Mg", 0.3084, 0.7461, 0.4832], ["O", 0.4319, 0.5043, 0.1573], ["O", 0.0162, 0.841, 0.2467], ["O", 0.0637, 0.0504, 0.8111], ["O", 0.5437, 0.712, 0.1974], ["O", 0.8648, 0.5236, 0.8395], ["O", 0.4978, 0.2905, 0.1698], ["O", 0.9508, 0.3153, 0.81], ["Mg", 0.2382, 0.3219, 0.0254], ["P", 0.1477, 0.0439, 0.7018], ["O", 0.2295, 0.9119, 0.4079], ["O", 0.2115, 0.6934, 0.618], ["Mg", 0.1267, 0.5442, 0.9411], ["Mg", 0.0267, 0.9982, 0.1728], ["Mg", 0.4942, 0.5046, 0.4681], ["Mg", 0.4579, 0.2658, 0.4553], ["P", 0.4108, 0.3848, 0.215], ["Mg", 0.9113, 0.9483, 0.8049], ["O", 0.2561, 0.9003, 0.9207], ["Mg", 0.5484, 0.6872, 0.6428], ["Mg", 0.5974, 0.7462, 0.3638], ["Mg", 0.8219, 0.2159, 0.7186], ["P", 0.7581, 0.8063, 0.0208], ["O", 0.022, 0.6651, 0.9929], ["O", 0.8608, 0.2282, 0.5501], ["O", 0.2865, 0.7719, 0.1141], ["O", 0.0163, 0.6359, 0.4973], ["O", 0.3122, 0.4614, 0.9519], ["Mg", 0.3556, 0.0298, 0.436], ["O", 0.6256, 0.8566, 0.636], ["O", 0.7916, 0.0656, 0.7936], ["O", 0.5557, 0.1537, 0.9465], ["Mg", 0.9605, 0.3506, 0.4724], ["O", 0.4405, 0.2965, 0.7872], ["Mg", 0.9138, 0.6934, 0.864], ["O", 0.0699, 0.5082, 0.775], ["O", 0.9777, 0.5789, 0.2544], ["Mg", 0.6857, 0.3432, 0.1201], ["O", 0.7644, 0.7466, 0.4173], ["O", 0.8618, 0.852, 0.9444], ["O", 0.0842, 0.3947, 0.0244], ["Mg", 0.1116, 0.5693, 0.3685], ["Mg", 0.9647, 0.7109, 0.1435], ["Mg", 0.6931, 0.512, 0.8354], ["Mg", 0.8501, 0.0881, 0.4601], ["O", 0.5206, 0.1188, 0.3948], ["O", 0.7976, 0.8044, 0.1522], ["O", 0.2629, 0.1105, 0.7287], ["Mg", 0.2619, 0.7891, 0.7612], ["O", 0.8546, 0.3224, 0.1015], ["Mg", 0.8614, 0.8764, 0.3337], ["Mg", 0.9636, 0.2725, 0.98], ["O", 0.2486, 0.3733, 0.7046], ["O", 0.2625, 0.6505, 0.8671], ["P", 0.7155, 0.3867, 0.357], ["P", 0.5035, 0.9121, 0.6721], ["O", 0.7514, 0.2657, 0.3095], ["O", 0.7201, 0.0079, 0.3734], ["Mg", 0.0748, 0.9952, 0.4425], ["Mg", 0.2009, 0.2563, 0.5835], ["O", 0.4725, 0.6289, 0.9426], ["O", 0.1372, 0.4059, 0.4875], ["O", 0.6522, 0.8916, 0.0035], ["O", 0.6299, 0.4356, 0.983], ["O", 0.6686, 0.4646, 0.2559], ["Mg", 0.8774, 0.6164, 0.3966], ["O", 0.915, 0.4459, 0.6342], ["Mg", 0.1263, 0.5391, 0.6095], ["O", 0.4089, 0.9535, 0.0762], ["Mg", 0.1849, 0.8169, 0.2677], ["O", 0.4339, 0.3896, 0.5857], ["O", 0.3011, 0.167, 0.9856], ["Mg", 0.5943, 0.3022, 0.8758], ["O", 0.2821, 0.3403, 0.1949], ["O", 0.4804, 0.6731, 0.4783], ["O", 0.2525, 0.6653, 0.3322], ["P", 0.9485, 0.4453, 0.7658], ["O", 0.0964, 0.107, 0.5901], ["Mg", 0.5475, 0.8778, 0.145], ["O", 0.961, 0.0682, 0.3193], ["O", 0.8168, 0.453, 0.424], ["Mg", 0.154, 0.0723, 0.969], ["O", 0.9165, 0.7925, 0.7159], ["Mg", 0.7341, 0.4269, 0.6055], ["O", 0.4157, 0.4019, 0.3509], ["O", 0.7028, 0.3403, 0.752], ["O", 0.4326, 0.8006, 0.7151], ["O", 0.4129, 0.5187, 0.7609], ["O", 0.2923, 0.1965, 0.4461], ["Mg", 0.7983, 0.8187, 0.5817], ["Mg", 0.1902, 0.3061, 0.3445], ["Mg", 0.4585, 0.1331, 0.0848], ["Mg", 0.915, 0.2107, 0.2235], ["O", 0.1627, 0.9119, 0.6722], ["Mg", 0.3785, 0.6591, 0.2117], ["O", 0.594, 0.0563, 0.1918], ["O", 0.4373, 0.9662, 0.5696], ["P", 0.3811, 0.3895, 0.7106], ["O", 0.6212, 0.3763, 0.4592], ["O", 0.7267, 0.6794, 0.9795], ["P", 0.3667, 0.5684, 0.891], ["Mg", 0.0472, 0.7791, 0.5952], ["Mg", 0.9821, 0.432, 0.1635], ["O", 0.1919, 0.9657, 0.1198], ["O", 0.0237, 0.3222, 0.2998], ["Mg", 0.653, 0.0273, 0.8834], ["O", 0.6618, 0.5714, 0.6712], ["O", 0.0145, 0.1273, 0.0614]]}, "structure_after_r2scan": {"lattice_angstrom": [[11.332, 0.192, 0.012], [0.192, 11.422, -0.236], [0.012, -0.236, 11.029]], "sites_fractional": [["O", 0.9394, 0.9044, 0.5023], ["Mg", 0.5774, 0.5528, 0.0936], ["Mg", 0.3977, 0.1198, 0.8507], ["O", 0.5272, 0.8944, 0.336], ["P", 0.3023, 0.8907, 0.0457], ["O", 0.5074, 0.0, 0.7649], ["P", 0.5814, 0.0161, 0.344], ["Mg", 0.3222, 0.7517, 0.4884], ["O", 0.4286, 0.5012, 0.1761], ["O", 0.0229, 0.821, 0.2371], ["O", 0.0661, 0.0625, 0.8263], ["O", 0.5523, 0.7023, 0.1934], ["O", 0.846, 0.5245, 0.8319], ["O", 0.4636, 0.283, 0.2158], ["O", 0.9491, 0.3215, 0.7909], ["Mg", 0.2485, 0.3283, 0.0336], ["P", 0.1429, 0.0465, 0.7091], ["O", 0.2094, 0.9475, 0.4038], ["O", 0.2118, 0.6986, 0.612], ["Mg", 0.1399, 0.5338, 0.9194], ["Mg", 0.0048, 0.9769, 0.1459], ["Mg", 0.5057, 0.4987, 0.5019], ["Mg", 0.4471, 0.2642, 0.4374], ["P", 0.3887, 0.3959, 0.2426], ["Mg", 0.9211, 0.9564, 0.8279], ["O", 0.273, 0.9024, 0.9113], ["Mg", 0.5695, 0.6863, 0.6326], ["Mg", 0.602, 0.7374, 0.3636], ["Mg", 0.8265, 0.2028, 0.707], ["P", 0.7848, 0.8489, 0.0453], ["O", 0.05, 0.6697, 0.9688], ["O", 0.8404, 0.2386, 0.5343], ["O", 0.3018, 0.771, 0.1004], ["O", 0.0129, 0.6447, 0.4905], ["O", 0.3179, 0.4659, 0.9648], ["Mg", 0.3348, 0.0406, 0.4639], ["O", 0.623, 0.8537, 0.6313], ["O", 0.7938, 0.0607, 0.7878], ["O", 0.564, 0.1476, 0.9601], ["Mg", 0.9556, 0.3538, 0.4704], ["O", 0.442, 0.2725, 0.7933], ["Mg", 0.9224, 0.6828, 0.857], ["O", 0.051, 0.5162, 0.758], ["O", 0.9686, 0.5817, 0.2411], ["Mg", 0.7125, 0.3333, 0.0939], ["O", 0.7646, 0.7456, 0.4254], ["O", 0.8915, 0.9219, 0.0076], ["O", 0.0931, 0.3937, 0.0097], ["Mg", 0.0877, 0.6667, 0.3364], ["Mg", 0.9694, 0.6965, 0.1159], ["Mg", 0.6768, 0.4835, 0.8106], ["Mg", 0.8098, 0.1339, 0.4024], ["O", 0.5014, 0.1001, 0.4231], ["O", 0.7645, 0.862, 0.1826], ["O", 0.2597, 0.1091, 0.7299], ["Mg", 0.2673, 0.7833, 0.7622], ["O", 0.8758, 0.323, 0.0873], ["Mg", 0.8602, 0.8772, 0.3403], ["Mg", 0.9835, 0.2706, 0.9611], ["O", 0.259, 0.3743, 0.7206], ["O", 0.2802, 0.6373, 0.8511], ["P", 0.7103, 0.3802, 0.3337], ["P", 0.4961, 0.8968, 0.6731], ["O", 0.7534, 0.258, 0.284], ["O", 0.7052, 0.0056, 0.4002], ["Mg", 0.0523, 0.0127, 0.4436], ["Mg", 0.1914, 0.2581, 0.6028], ["O", 0.4814, 0.6192, 0.9556], ["O", 0.1178, 0.3886, 0.5181], ["O", 0.6693, 0.8909, 0.9852], ["O", 0.631, 0.4222, 0.9733], ["O", 0.6669, 0.451, 0.2277], ["Mg", 0.8702, 0.6084, 0.399], ["O", 0.8906, 0.4516, 0.6206], ["Mg", 0.1232, 0.5485, 0.5913], ["O", 0.4191, 0.9499, 0.0771], ["Mg", 0.1966, 0.8519, 0.2591], ["O", 0.4462, 0.3647, 0.5938], ["O", 0.3084, 0.1689, 0.9996], ["Mg", 0.5952, 0.2823, 0.8713], ["O", 0.2591, 0.3698, 0.2106], ["O", 0.4862, 0.667, 0.4763], ["O", 0.2545, 0.7026, 0.3284], ["P", 0.9344, 0.4498, 0.7507], ["O", 0.0836, 0.1115, 0.6032], ["Mg", 0.5648, 0.8687, 0.1444], ["O", 0.9391, 0.0584, 0.3021], ["O", 0.8067, 0.4472, 0.4031], ["Mg", 0.1677, 0.0759, 0.9821], ["O", 0.9113, 0.8033, 0.7322], ["Mg", 0.7281, 0.3866, 0.5846], ["O", 0.3888, 0.4244, 0.38], ["O", 0.6984, 0.3195, 0.7423], ["O", 0.4478, 0.7863, 0.731], ["O", 0.439, 0.4903, 0.7783], ["O", 0.2844, 0.2062, 0.4564], ["Mg", 0.8017, 0.8426, 0.5855], ["Mg", 0.182, 0.3195, 0.3648], ["Mg", 0.4624, 0.1321, 0.1019], ["Mg", 0.9394, 0.2052, 0.2017], ["O", 0.1567, 0.9149, 0.6813], ["Mg", 0.3835, 0.6672, 0.2134], ["O", 0.5844, 0.0547, 0.2126], ["O", 0.4107, 0.922, 0.5697], ["P", 0.3913, 0.3706, 0.7191], ["O", 0.6145, 0.364, 0.4317], ["O", 0.8149, 0.7202, 0.0094], ["P", 0.3795, 0.5597, 0.897], ["Mg", 0.0451, 0.7903, 0.5961], ["Mg", 0.9968, 0.4269, 0.1639], ["O", 0.1974, 0.9602, 0.1145], ["O", 0.0218, 0.3171, 0.3017], ["Mg", 0.6526, 0.0229, 0.8728], ["O", 0.6347, 0.5339, 0.6397], ["O", 0.0253, 0.1292, 0.063]]}, "run_times": ["r²SCAN and HSE06 on the channel's crystal in our DFT code (8 atoms): 52 s on 16 vCPUs (AMD EPYC).", "melt, quench and vibrations of the glass with PET-MAD, 6 runs (115 atoms): 2,788 to 2,899 s each on 4 vCPUs (AMD EPYC).", "r²SCAN relaxation of the glass in our DFT code, 6 runs (115 atoms): 151 to 711 s each on 16 vCPUs (AMD EPYC, Intel Xeon).", "levels of the glass in our DFT code, once with HSE06 and twice with dielectric-dependent PBE0, 6 runs (115 atoms): 219 to 520 s each on 16 vCPUs (AMD EPYC, Intel Xeon).", "melt and quench of the insulator on the channel with PET-MAD, 10 runs (284 atoms): 658 to 1,553 s each on 16 vCPUs (AMD EPYC, Intel Xeon).", "r²SCAN relaxation of the stack in our DFT code, 10 runs (284 atoms): 300 to 1,364 s each on 16 vCPUs (AMD EPYC, Intel Xeon)."]}